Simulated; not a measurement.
{"formula": "TmCu3Fe4O12", "space_group": "Im-3", "property": "altermagnetism and spin splitting", "method": {"name": "r²SCAN+U (U = 3 eV on Cu and 2.5 eV on Fe)", "program": "our DFT code", "known_error": "Its classing of a given order agreed with a second analysis for all 137 antiferromagnets in our tests, so it is as sure as the calculated order and structure."}, "notes": ["In the calculated order, spins are opposed in all of the Fe–Fe pairs at 3.68 Å and in none at 5.20 Å. The real crystal's pattern can be another.", "The class leaves out the moments of the 4f electrons that are held in the core, and so holds only while those have no order of their own.", "The remaining notes are on the crystal's structure and ground state.", "The measured crystal that matches it was made under high pressure, and may be only metastable at normal pressure.", "Tm is calculated as trivalent, with its 4f electrons held in the core, so their moment and levels are left out. Its PAW file is pslibrary's, regenerated with an added f projector that was set by agreement with VASP.", "Tm's empty 4f level may really lie below the conduction band, and narrow the gap.", "In our tests on oxides, the gap in r²SCAN with a U missed measured ones by 0.5 eV on average, and was about as often too wide as too narrow.", "r²SCAN+U can choose the wrong magnetic order, or give one to a crystal that really has none."], "structure": {"cell": {"a": 7.351}, "sites": [["Tm", "2a", 0, 0, 0], ["Cu", "6b", 0, 0.5, 0.5], ["Fe", "8c", 0.25, 0.25, 0.25], ["O", "24g", 0, 0.1645, 0.3063]], "relaxed_in": "r²SCAN+U (U = 3 eV on Cu and 2.5 eV on Fe)", "starting_structure": "a measured one from the Crystallography Open Database"}, "values": {"is_altermagnet_without_4f_moments": false, "largest_spin_moment_within_a_sphere_without_4f_moments_μB": 3.89}, "ground_state": {"method": "r²SCAN+U", "program": "our DFT code", "energy_above_hull_meV_per_atom": 61, "magnetic_order_without_4f_moments": "antiferromagnetic"}, "notes_on_the_results": {"notes": ["It isn't an altermagnet, since a translation takes one spin's atoms to the other's, which makes the two spins' bands the same at every k-point. None of the orders that were searched is one.", "The remaining notes are on the crystal's structure and ground state.", "Against the structure on which the magnetic orders were first compared, the lowest one's relaxation shifts atoms by up to 0.10 Å."]}}